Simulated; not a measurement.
{"material": "monolayer MoSSe (S side down) on Tl(0001)", "family": "contacts to monolayer semiconductors", "design": {"channel": "S-down-MoSSe", "contact": "Tl", "face": null}, "system": "monolayer MoSSe (S side down) on Tl(0001)", "channel": "MoSSe (S side down)", "contact": "Tl", "contact_structure": "hcp", "contact_face": "(0001)", "method": "One unstrained sheet on a slab of the contact, relaxed in r²SCAN+rVV10 by our DFT code, with 0.1 eV of Gaussian smearing, from a structure that the learned potential PET-MAD had chosen and relaxed. The Fermi level and the electrostatic potential are from r²SCAN+rVV10 single points in our DFT code. The work of separation is from r²SCAN+rVV10 single points on the whole and its two parts, in our DFT code. The free sheet's HSE06 band edges, from our DFT code, with corrections for spin–orbit coupling and the k-mesh from r²SCAN+rVV10 in VASP 6.6.1 (our patched build), are placed by the electrostatic potential at the sheet's innermost atoms. The values are the cells' weighted mean. The sheet can shift the work function even of this contact's underside, so that is taken from a single point on each bare slab, with the contact's atoms left in place, in r²SCAN+rVV10 in our DFT code. The change in the vacuum level is counted from that bare underside too, so it includes any change that the sheet makes by moving the contact's top atoms.", "check_against_measurements": {"summary": "Against published spectra of 18 monolayers on clean conductors (such as those of Bruix et al.), hole barriers were 0.20 eV off (root mean square, and 0.64 at worst), and the change from one channel to another 0.13 eV off, while three monolayer transistors' electron barriers (Xing et al. and Liu et al.) were 0.16 to 0.63 eV under the calculated ones. The change from one contact to another is much less sure: in those spectra it was 0.23 eV off, no better than predicting no change (0.20), and in devices, mostly of thicker flakes that were calculated as one sheet, it was 0.34 eV off against 0.42, a gain that rests on one laboratory's series, with only 5 of 14 large calculated changes measured at half their size or more. One more measured contact gave no result, as its relaxation didn't settle. A later comparison, with one spectrum each of MoSSe, WSSe, PtTe₂, phosphorene, arsenene and PbI₂ (such as that of Sakano et al.), was worse: their hole barriers were 0.38 eV off (0.73 for phosphorene), and a change of channel 0.41 eV, against 0.73 for predicting none. Beyond those, only the dichalcogenides of Mo and W, PtSe₂, InSe and GaSe were compared. The other properties, the metallic compounds and most of the other contacts weren't.", "properties": {"electron barrier": {"bar": "missed, with an error of 0.23 eV in a change of contact in spectra, against 0.20 for predicting no change, though it met the bar in devices and, over all the spectra, for a change of channel", "least_change_taken_as_resolved": "0.45 eV"}, "hole barrier": {"bar": "missed, with an error of 0.23 eV in a change of contact in spectra, against 0.20 for predicting no change, though it met the bar in devices and, over all the spectra, for a change of channel", "least_change_taken_as_resolved": "0.45 eV"}}, "failed": {"a barrier's change between two contacts, against spectra": "an error in a change of 0.23 eV, against a bar of 0.40 and 0.20 for predicting no change, though it beat that against devices"}}, "limits": "This is an ideal, clean and static contact to an undoped sheet, unlike a metal that is evaporated straight onto one. The free sheet's edges are moved rigidly, which leaves out the contact's screening of the gap and the mixing of their states. Barriers read from transistors can be far lower. Only pure Fe, Co and Ni have spin, and no charge density wave is looked for, though a contact's free top layer can relax into one. A thin slab's work function and the change in its vacuum level swing with its thickness, and the sheet can settle differently on each slab. Here the two slabs' changes are 0.07 eV apart (2.0% of the work function).", "notes": ["its edges are moved with the potential at its middle, so once carriers enter a band that lies on one side, the barriers can be off by about 0.3 eV"], "definitions": "The electron barrier is the sheet's conduction edge less the Fermi level, and the hole barrier the Fermi level less its valence edge. The spacing is between the two facing planes of atoms. The work of separation parts the two without letting either relax.", "free_sheet": {"structure": "Janus 2H", "lattice_A": [3.237, 3.237], "ionisation_energy_eV": 6.376, "electron_affinity_eV": 4.429}, "values": {"electron_barrier_eV": 0.176, "hole_barrier_eV": 1.771, "work_function_of_slab_underside_eV": 3.558, "vacuum_level_change_on_adding_sheet_eV": 0.335, "rigid_work_of_separation_J_per_m2": 0.515, "spacing_between_outer_planes_A": 3.038}, "cells": [{"contact_thickness": "4 planes", "contact_strains": [0.0055, 0.0055], "area_A2": 172.38, "weight": 0.5, "values": {"electron_barrier_eV": 0.188, "hole_barrier_eV": 1.759, "work_function_of_slab_underside_eV": 3.535, "vacuum_level_change_on_adding_sheet_eV": 0.37, "rigid_work_of_separation_J_per_m2": 0.498, "spacing_between_outer_planes_A": 3.065}, "largest_force_eV_per_A": 0.017, "structure_from_learned_potential": {"cell_A": [[-1.618, -14.015, 0.0], [11.328, -8.409, 0.0], [0.0, 0.0, 28.678]], "symbols": ["Mo", "S", "Se", "Mo", "S", "Se", "Mo", "S", "Se", "Mo", "S", "Se", "Mo", "S", "Se", "Mo", "S", "Se", "Mo", "S", "Se", "Mo", "S", "Se", "Mo", "S", "Se", "Mo", "S", "Se", "Mo", "S", "Se", "Mo", "S", "Se", "Mo", "S", "Se", "Mo", "S", "Se", "Mo", "S", "Se", "Mo", "S", "Se", "Mo", "S", "Se", "Mo", "S", "Se", "Mo", "S", "Se", "Tl", "Tl", "Tl", "Tl", "Tl", "Tl", "Tl", "Tl", "Tl", "Tl", "Tl", "Tl", "Tl", "Tl", "Tl", "Tl", "Tl", "Tl", "Tl", "Tl", "Tl", "Tl", "Tl", "Tl", "Tl", "Tl", "Tl", "Tl", "Tl", "Tl", "Tl", "Tl", "Tl", "Tl", "Tl", "Tl", "Tl", "Tl", "Tl", "Tl", "Tl", "Tl", "Tl", "Tl", "Tl", "Tl", "Tl", "Tl", "Tl", "Tl", "Tl", "Tl", "Tl", "Tl", "Tl", "Tl", "Tl", "Tl", "Tl", "Tl", "Tl", "Tl", "Tl", "Tl"], "positions_A": [[1.954, -28.271, 19.992], [1.951, -26.405, 18.46], [1.952, -26.405, 21.678], [0.335, -25.472, 19.992], [0.335, -23.601, 18.47], [0.335, -23.602, 21.676], [-1.284, -22.666, 19.993], [-1.281, -20.797, 18.465], [-1.282, -20.798, 21.677], [6.806, -31.075, 19.994], [6.808, -29.207, 18.462], [6.808, -29.208, 21.678], [5.191, -28.272, 19.993], [5.188, -26.402, 18.465], [5.188, -26.404, 21.677], [3.567, -25.47, 19.992], [3.57, -23.599, 18.461], [3.57, -23.601, 21.675], [1.953, -22.666, 19.99], [1.957, -20.797, 18.461], [1.954, -20.798, 21.675], [0.336, -19.861, 19.992], [0.335, -17.992, 18.46], [0.334, -17.996, 21.678], [-1.283, -17.064, 19.992], [-1.281, -15.194, 18.464], [-1.283, -15.194, 21.676], [8.425, -28.275, 19.993], [8.424, -26.406, 18.466], [8.425, -26.406, 21.677], [6.806, -25.471, 19.993], [6.81, -23.601, 18.47], [6.808, -23.602, 21.676], [5.188, -22.668, 19.991], [5.19, -20.8, 18.461], [5.19, -20.8, 21.675], [3.572, -19.865, 19.991], [3.572, -17.993, 18.47], [3.571, -17.996, 21.677], [1.95, -17.061, 19.992], [1.954, -15.189, 18.464], [1.953, -15.192, 21.676], [0.334, -14.258, 19.991], [0.333, -12.389, 18.464], [0.333, -12.39, 21.676], [-1.286, -11.455, 19.992], [-1.284, -9.581, 18.468], [-1.284, -9.586, 21.678], [8.428, -22.666, 19.992], [8.43, -20.799, 18.46], [8.427, -20.799, 21.678], [6.809, -19.867, 19.992], [6.809, -17.997, 18.465], [6.808, -17.998, 21.678], [5.191, -17.062, 19.993], [5.195, -15.193, 18.468], [5.19, -15.193, 21.677], [7.237, -16.832, 15.381], [4.434, -14.723, 15.341], [1.572, -12.621, 15.386], [-1.246, -10.499, 15.344], [7.653, -13.306, 15.384], [4.82, -11.214, 15.451], [1.989, -9.138, 15.307], [-0.829, -7.015, 15.374], [8.072, -9.804, 15.308], [5.224, -7.709, 15.434], [2.396, -5.606, 15.446], [-0.449, -3.516, 15.347], [8.465, -6.31, 15.446], [5.609, -4.195, 15.311], [2.801, -2.091, 15.374], [-0.032, -0.014, 15.381], [6.473, -14.95, 12.491], [3.641, -12.847, 12.491], [0.809, -10.745, 12.491], [9.305, -17.052, 12.491], [6.878, -11.446, 12.491], [4.046, -9.343, 12.491], [1.214, -7.241, 12.491], [9.71, -13.548, 12.491], [7.282, -7.942, 12.491], [4.45, -5.84, 12.491], [1.618, -3.737, 12.491], [10.115, -10.044, 12.491], [6.069, -18.453, 12.491], [3.237, -16.351, 12.491], [0.405, -14.249, 12.491], [8.901, -20.556, 12.491], [7.282, -16.818, 9.782], [4.45, -14.716, 9.782], [1.618, -12.614, 9.782], [-1.214, -10.511, 9.782], [7.687, -13.314, 9.782], [4.855, -11.212, 9.782], [2.023, -9.11, 9.782], [-0.809, -7.008, 9.782], [8.092, -9.811, 9.782], [5.26, -7.708, 9.782], [2.428, -5.606, 9.782], [-0.405, -3.504, 9.782], [8.496, -6.307, 9.782], [5.664, -4.204, 9.782], [2.832, -2.102, 9.782], [0.0, 0.0, 9.782], [6.473, -14.95, 7.0], [3.641, -12.847, 7.0], [0.809, -10.745, 7.0], [9.305, -17.052, 7.0], [6.878, -11.446, 7.0], [4.046, -9.343, 7.0], [1.214, -7.241, 7.0], [9.71, -13.548, 7.0], [7.282, -7.942, 7.0], [4.45, -5.84, 7.0], [1.618, -3.737, 7.0], [10.115, -10.044, 7.0], [6.069, -18.453, 7.0], [3.237, -16.351, 7.0], [0.405, -14.249, 7.0], [8.901, -20.556, 7.0]]}, "structure_after_dft": {"cell_A": [[-1.618, -14.015, 0.0], [11.328, -8.409, 0.0], [0.0, 0.0, 28.678]], "symbols": ["Mo", "S", "Se", "Mo", "S", "Se", "Mo", "S", "Se", "Mo", "S", "Se", "Mo", "S", "Se", "Mo", "S", "Se", "Mo", "S", "Se", "Mo", "S", "Se", "Mo", "S", "Se", "Mo", "S", "Se", "Mo", "S", "Se", "Mo", "S", "Se", "Mo", "S", "Se", "Mo", "S", "Se", "Mo", "S", "Se", "Mo", "S", "Se", "Mo", "S", "Se", "Mo", "S", "Se", "Mo", "S", "Se", "Tl", "Tl", "Tl", "Tl", "Tl", "Tl", "Tl", "Tl", "Tl", "Tl", "Tl", "Tl", "Tl", "Tl", "Tl", "Tl", "Tl", "Tl", "Tl", "Tl", "Tl", "Tl", "Tl", "Tl", "Tl", "Tl", "Tl", "Tl", "Tl", "Tl", "Tl", "Tl", "Tl", "Tl", "Tl", "Tl", "Tl", "Tl", "Tl", "Tl", "Tl", "Tl", "Tl", "Tl", "Tl", "Tl", "Tl", "Tl", "Tl", "Tl", "Tl", "Tl", "Tl", "Tl", "Tl", "Tl", "Tl", "Tl", "Tl", "Tl", "Tl", "Tl", "Tl", "Tl"], "positions_A": [[1.956, -28.272, 19.885], [1.954, -26.404, 18.352], [1.956, -26.402, 21.576], [0.335, -25.473, 19.885], [0.337, -23.602, 18.37], [0.338, -23.6, 21.579], [-1.282, -22.663, 19.887], [-1.277, -20.796, 18.359], [-1.28, -20.794, 21.579], [6.809, -31.071, 19.884], [6.811, -29.205, 18.347], [6.811, -29.205, 21.579], [5.196, -28.27, 19.884], [5.19, -26.399, 18.357], [5.19, -26.402, 21.579], [3.573, -25.466, 19.884], [3.574, -23.596, 18.352], [3.574, -23.6, 21.579], [1.959, -22.663, 19.884], [1.958, -20.798, 18.351], [1.955, -20.796, 21.579], [0.34, -19.861, 19.884], [0.337, -17.991, 18.352], [0.336, -17.993, 21.577], [-1.282, -17.059, 19.885], [-1.279, -15.194, 18.356], [-1.28, -15.192, 21.579], [8.427, -28.274, 19.884], [8.423, -26.405, 18.361], [8.429, -26.404, 21.579], [6.809, -25.469, 19.887], [6.813, -23.597, 18.37], [6.811, -23.598, 21.579], [5.189, -22.663, 19.884], [5.19, -20.797, 18.351], [5.193, -20.796, 21.579], [3.574, -19.865, 19.884], [3.57, -17.991, 18.369], [3.572, -17.993, 21.579], [1.953, -17.055, 19.886], [1.958, -15.186, 18.356], [1.956, -15.188, 21.58], [0.337, -14.255, 19.883], [0.333, -12.387, 18.354], [0.335, -12.387, 21.58], [-1.28, -11.452, 19.884], [-1.281, -9.578, 18.362], [-1.283, -9.583, 21.58], [8.433, -22.664, 19.886], [8.432, -20.797, 18.353], [8.429, -20.795, 21.577], [6.81, -19.864, 19.884], [6.808, -17.996, 18.357], [6.812, -17.995, 21.578], [5.194, -17.059, 19.887], [5.198, -15.194, 18.363], [5.194, -15.189, 21.579], [7.261, -16.803, 15.311], [4.433, -14.716, 15.264], [1.621, -12.621, 15.311], [-1.214, -10.52, 15.268], [7.7, -13.312, 15.312], [4.845, -11.208, 15.325], [2.009, -9.102, 15.238], [-0.824, -7.03, 15.303], [8.081, -9.819, 15.233], [5.249, -7.709, 15.34], [2.425, -5.604, 15.321], [-0.412, -3.498, 15.279], [8.485, -6.313, 15.324], [5.668, -4.202, 15.24], [2.812, -2.111, 15.302], [-0.011, 0.012, 15.306], [6.473, -14.95, 12.54], [3.641, -12.847, 12.54], [0.809, -10.745, 12.54], [9.305, -17.052, 12.54], [6.878, -11.446, 12.54], [4.046, -9.343, 12.54], [1.214, -7.241, 12.54], [9.71, -13.548, 12.54], [7.282, -7.942, 12.54], [4.45, -5.84, 12.54], [1.618, -3.737, 12.54], [10.115, -10.044, 12.54], [6.069, -18.453, 12.54], [3.237, -16.351, 12.54], [0.405, -14.249, 12.54], [8.901, -20.556, 12.54], [7.282, -16.818, 9.953], [4.45, -14.716, 9.953], [1.618, -12.614, 9.953], [-1.214, -10.511, 9.953], [7.687, -13.314, 9.953], [4.855, -11.212, 9.953], [2.023, -9.11, 9.953], [-0.809, -7.008, 9.953], [8.092, -9.811, 9.953], [5.26, -7.708, 9.953], [2.428, -5.606, 9.953], [-0.405, -3.504, 9.953], [8.496, -6.307, 9.953], [5.664, -4.204, 9.953], [2.832, -2.102, 9.953], [0.0, 0.0, 9.953], [6.473, -14.95, 7.247], [3.641, -12.847, 7.247], [0.809, -10.745, 7.247], [9.305, -17.052, 7.247], [6.878, -11.446, 7.247], [4.046, -9.343, 7.247], [1.214, -7.241, 7.247], [9.71, -13.548, 7.247], [7.282, -7.942, 7.247], [4.45, -5.84, 7.247], [1.618, -3.737, 7.247], [10.115, -10.044, 7.247], [6.069, -18.453, 7.247], [3.237, -16.351, 7.247], [0.405, -14.249, 7.247], [8.901, -20.556, 7.247]]}}, {"contact_thickness": "5 planes", "contact_strains": [0.0055, 0.0055], "area_A2": 172.38, "weight": 0.5, "values": {"electron_barrier_eV": 0.164, "hole_barrier_eV": 1.783, "work_function_of_slab_underside_eV": 3.58, "vacuum_level_change_on_adding_sheet_eV": 0.299, "rigid_work_of_separation_J_per_m2": 0.532, "spacing_between_outer_planes_A": 3.011}, "largest_force_eV_per_A": 0.012, "structure_from_learned_potential": {"cell_A": [[-1.618, -14.015, 0.0], [11.328, -8.409, 0.0], [0.0, 0.0, 31.447]], "symbols": ["Mo", "S", "Se", "Mo", "S", "Se", "Mo", "S", "Se", "Mo", "S", "Se", "Mo", "S", "Se", "Mo", "S", "Se", "Mo", "S", "Se", "Mo", "S", "Se", "Mo", "S", "Se", "Mo", "S", "Se", "Mo", "S", "Se", "Mo", "S", "Se", "Mo", "S", "Se", "Mo", "S", "Se", "Mo", "S", "Se", "Mo", "S", "Se", "Mo", "S", "Se", "Mo", "S", "Se", "Mo", "S", "Se", "Tl", "Tl", "Tl", "Tl", "Tl", "Tl", "Tl", "Tl", "Tl", "Tl", "Tl", "Tl", "Tl", "Tl", "Tl", "Tl", "Tl", "Tl", "Tl", "Tl", "Tl", "Tl", "Tl", "Tl", "Tl", "Tl", "Tl", "Tl", "Tl", "Tl", "Tl", "Tl", "Tl", "Tl", "Tl", "Tl", "Tl", "Tl", "Tl", "Tl", "Tl", "Tl", "Tl", "Tl", "Tl", "Tl", "Tl", "Tl", "Tl", "Tl", "Tl", "Tl", "Tl", "Tl", "Tl", "Tl", "Tl", "Tl", "Tl", "Tl", "Tl", "Tl", "Tl", "Tl", "Tl", "Tl", "Tl", "Tl", "Tl", "Tl", "Tl", "Tl", "Tl", "Tl", "Tl", "Tl", "Tl", "Tl", "Tl", "Tl"], "positions_A": [[1.954, -28.27, 22.761], [1.951, -26.404, 21.229], [1.952, -26.404, 24.447], [0.335, -25.471, 22.761], [0.335, -23.6, 21.238], [0.334, -23.6, 24.446], [-1.284, -22.664, 22.761], [-1.281, -20.796, 21.233], [-1.283, -20.797, 24.446], [6.806, -31.074, 22.762], [6.808, -29.206, 21.23], [6.808, -29.207, 24.446], [5.191, -28.272, 22.762], [5.188, -26.402, 21.234], [5.188, -26.403, 24.446], [3.567, -25.47, 22.762], [3.57, -23.598, 21.231], [3.57, -23.6, 24.445], [1.953, -22.665, 22.76], [1.957, -20.796, 21.231], [1.954, -20.797, 24.444], [0.335, -19.86, 22.761], [0.335, -17.991, 21.229], [0.334, -17.994, 24.447], [-1.283, -17.063, 22.761], [-1.281, -15.192, 21.233], [-1.283, -15.193, 24.445], [8.425, -28.274, 22.761], [8.424, -26.405, 21.235], [8.425, -26.405, 24.446], [6.806, -25.47, 22.761], [6.81, -23.6, 21.239], [6.808, -23.601, 24.446], [5.188, -22.667, 22.76], [5.19, -20.799, 21.231], [5.189, -20.799, 24.444], [3.572, -19.864, 22.76], [3.572, -17.992, 21.238], [3.571, -17.995, 24.446], [1.95, -17.06, 22.761], [1.954, -15.188, 21.233], [1.953, -15.191, 24.445], [0.334, -14.257, 22.76], [0.333, -12.388, 21.233], [0.333, -12.389, 24.445], [-1.287, -11.454, 22.762], [-1.284, -9.581, 21.236], [-1.284, -9.585, 24.446], [8.427, -22.665, 22.761], [8.43, -20.798, 21.23], [8.426, -20.798, 24.447], [6.809, -19.866, 22.762], [6.809, -17.996, 21.233], [6.808, -17.996, 24.446], [5.191, -17.061, 22.761], [5.194, -15.191, 21.236], [5.19, -15.192, 24.446], [7.22, -16.83, 18.163], [4.426, -14.721, 18.124], [1.553, -12.619, 18.167], [-1.263, -10.489, 18.127], [7.64, -13.299, 18.165], [4.807, -11.213, 18.245], [1.978, -9.142, 18.086], [-0.842, -7.013, 18.157], [8.062, -9.793, 18.086], [5.207, -7.705, 18.218], [2.375, -5.603, 18.242], [-0.469, -3.515, 18.126], [8.447, -6.302, 18.241], [5.584, -4.19, 18.089], [2.787, -2.084, 18.158], [-0.046, -0.01, 18.164], [6.473, -14.95, 15.268], [3.641, -12.847, 15.268], [0.809, -10.745, 15.268], [9.305, -17.052, 15.268], [6.878, -11.446, 15.268], [4.046, -9.343, 15.268], [1.214, -7.241, 15.268], [9.71, -13.548, 15.268], [7.282, -7.942, 15.268], [4.45, -5.84, 15.268], [1.618, -3.737, 15.268], [10.115, -10.044, 15.268], [6.069, -18.453, 15.268], [3.237, -16.351, 15.268], [0.405, -14.249, 15.268], [8.901, -20.556, 15.268], [7.282, -16.818, 12.527], [4.45, -14.716, 12.527], [1.618, -12.614, 12.527], [-1.214, -10.511, 12.527], [7.687, -13.314, 12.527], [4.855, -11.212, 12.527], [2.023, -9.11, 12.527], [-0.809, -7.008, 12.527], [8.092, -9.811, 12.527], [5.26, -7.708, 12.527], [2.428, -5.606, 12.527], [-0.405, -3.504, 12.527], [8.496, -6.307, 12.527], [5.664, -4.204, 12.527], [2.832, -2.102, 12.527], [0.0, 0.0, 12.527], [6.473, -14.95, 9.798], [3.641, -12.847, 9.798], [0.809, -10.745, 9.798], [9.305, -17.052, 9.798], [6.878, -11.446, 9.798], [4.046, -9.343, 9.798], [1.214, -7.241, 9.798], [9.71, -13.548, 9.798], [7.282, -7.942, 9.798], [4.45, -5.84, 9.798], [1.618, -3.737, 9.798], [10.115, -10.044, 9.798], [6.069, -18.453, 9.798], [3.237, -16.351, 9.798], [0.405, -14.249, 9.798], [8.901, -20.556, 9.798], [7.282, -16.818, 7.0], [4.45, -14.716, 7.0], [1.618, -12.614, 7.0], [-1.214, -10.511, 7.0], [7.687, -13.314, 7.0], [4.855, -11.212, 7.0], [2.023, -9.11, 7.0], [-0.809, -7.008, 7.0], [8.092, -9.811, 7.0], [5.26, -7.708, 7.0], [2.428, -5.606, 7.0], [-0.405, -3.504, 7.0], [8.496, -6.307, 7.0], [5.664, -4.204, 7.0], [2.832, -2.102, 7.0], [0.0, 0.0, 7.0]]}, "structure_after_dft": {"cell_A": [[-1.618, -14.015, 0.0], [11.328, -8.409, 0.0], [0.0, 0.0, 31.447]], "symbols": ["Mo", "S", "Se", "Mo", "S", "Se", "Mo", "S", "Se", "Mo", "S", "Se", "Mo", "S", "Se", "Mo", "S", "Se", "Mo", "S", "Se", "Mo", "S", "Se", "Mo", "S", "Se", "Mo", "S", "Se", "Mo", "S", "Se", "Mo", "S", "Se", "Mo", "S", "Se", "Mo", "S", "Se", "Mo", "S", "Se", "Mo", "S", "Se", "Mo", "S", "Se", "Mo", "S", "Se", "Mo", "S", "Se", "Tl", "Tl", "Tl", "Tl", "Tl", "Tl", "Tl", "Tl", "Tl", "Tl", "Tl", "Tl", "Tl", "Tl", "Tl", "Tl", "Tl", "Tl", "Tl", "Tl", "Tl", "Tl", "Tl", "Tl", "Tl", "Tl", "Tl", "Tl", "Tl", "Tl", "Tl", "Tl", "Tl", "Tl", "Tl", "Tl", "Tl", "Tl", "Tl", "Tl", "Tl", "Tl", "Tl", "Tl", "Tl", "Tl", "Tl", "Tl", "Tl", "Tl", "Tl", "Tl", "Tl", "Tl", "Tl", "Tl", "Tl", "Tl", "Tl", "Tl", "Tl", "Tl", "Tl", "Tl", "Tl", "Tl", "Tl", "Tl", "Tl", "Tl", "Tl", "Tl", "Tl", "Tl", "Tl", "Tl", "Tl", "Tl", "Tl", "Tl"], "positions_A": [[1.956, -28.269, 22.573], [1.953, -26.403, 21.04], [1.956, -26.402, 24.269], [0.337, -25.472, 22.573], [0.336, -23.602, 21.058], [0.338, -23.6, 24.27], [-1.282, -22.662, 22.576], [-1.278, -20.796, 21.047], [-1.28, -20.793, 24.268], [6.807, -31.07, 22.572], [6.81, -29.204, 21.036], [6.81, -29.204, 24.268], [5.196, -28.27, 22.572], [5.19, -26.399, 21.046], [5.189, -26.401, 24.268], [3.57, -25.466, 22.572], [3.573, -23.596, 21.041], [3.573, -23.599, 24.267], [1.956, -22.663, 22.572], [1.957, -20.797, 21.041], [1.955, -20.795, 24.267], [0.339, -19.859, 22.572], [0.336, -17.99, 21.04], [0.335, -17.993, 24.268], [-1.282, -17.06, 22.572], [-1.281, -15.192, 21.045], [-1.28, -15.191, 24.268], [8.427, -28.274, 22.572], [8.423, -26.404, 21.05], [8.428, -26.404, 24.268], [6.808, -25.468, 22.575], [6.812, -23.597, 21.059], [6.81, -23.597, 24.269], [5.189, -22.663, 22.572], [5.19, -20.796, 21.04], [5.192, -20.795, 24.267], [3.574, -19.864, 22.572], [3.57, -17.991, 21.058], [3.571, -17.993, 24.269], [1.951, -17.056, 22.574], [1.957, -15.186, 21.046], [1.955, -15.188, 24.267], [0.336, -14.255, 22.571], [0.333, -12.386, 21.044], [0.335, -12.387, 24.267], [-1.283, -11.452, 22.572], [-1.282, -9.577, 21.052], [-1.284, -9.582, 24.268], [8.432, -22.662, 22.574], [8.431, -20.796, 21.041], [8.428, -20.794, 24.268], [6.81, -19.864, 22.572], [6.807, -17.995, 21.046], [6.811, -17.995, 24.269], [5.193, -17.06, 22.576], [5.196, -15.193, 21.053], [5.193, -15.188, 24.268], [7.266, -16.81, 18.047], [4.448, -14.723, 18.019], [1.62, -12.617, 18.052], [-1.209, -10.505, 18.025], [7.699, -13.308, 18.05], [4.848, -11.207, 18.067], [2.013, -9.106, 17.984], [-0.814, -7.021, 18.041], [8.091, -9.817, 17.981], [5.256, -7.71, 18.074], [2.433, -5.605, 18.065], [-0.41, -3.498, 18.027], [8.492, -6.316, 18.065], [5.667, -4.202, 17.987], [2.827, -2.104, 18.043], [-0.003, 0.008, 18.046], [6.473, -14.95, 15.298], [3.641, -12.847, 15.298], [0.809, -10.745, 15.298], [9.305, -17.052, 15.298], [6.878, -11.446, 15.298], [4.046, -9.343, 15.298], [1.214, -7.241, 15.298], [9.71, -13.548, 15.298], [7.282, -7.942, 15.298], [4.45, -5.84, 15.298], [1.618, -3.737, 15.298], [10.115, -10.044, 15.298], [6.069, -18.453, 15.298], [3.237, -16.351, 15.298], [0.405, -14.249, 15.298], [8.901, -20.556, 15.298], [7.282, -16.818, 12.666], [4.45, -14.716, 12.666], [1.618, -12.614, 12.666], [-1.214, -10.511, 12.666], [7.687, -13.314, 12.666], [4.855, -11.212, 12.666], [2.023, -9.11, 12.666], [-0.809, -7.008, 12.666], [8.092, -9.811, 12.666], [5.26, -7.708, 12.666], [2.428, -5.606, 12.666], [-0.405, -3.504, 12.666], [8.496, -6.307, 12.666], [5.664, -4.204, 12.666], [2.832, -2.102, 12.666], [0.0, 0.0, 12.666], [6.473, -14.95, 10.057], [3.641, -12.847, 10.057], [0.809, -10.745, 10.057], [9.305, -17.052, 10.057], [6.878, -11.446, 10.057], [4.046, -9.343, 10.057], [1.214, -7.241, 10.057], [9.71, -13.548, 10.057], [7.282, -7.942, 10.057], [4.45, -5.84, 10.057], [1.618, -3.737, 10.057], [10.115, -10.044, 10.057], [6.069, -18.453, 10.057], [3.237, -16.351, 10.057], [0.405, -14.249, 10.057], [8.901, -20.556, 10.057], [7.282, -16.818, 7.366], [4.45, -14.716, 7.366], [1.618, -12.614, 7.366], [-1.214, -10.511, 7.366], [7.687, -13.314, 7.366], [4.855, -11.212, 7.366], [2.023, -9.11, 7.366], [-0.809, -7.008, 7.366], [8.092, -9.811, 7.366], [5.26, -7.708, 7.366], [2.428, -5.606, 7.366], [-0.405, -3.504, 7.366], [8.496, -6.307, 7.366], [5.664, -4.204, 7.366], [2.832, -2.102, 7.366], [0.0, 0.0, 7.366]]}}], "notes_on_the_results": {"notes": ["the sheet is polar, so its ionisation energy and affinity are those of the side that faces the contact; on the free sheet's far side the vacuum level differs from that side's by −0.74 eV, in r²SCAN+rVV10", "in the slab's own method the sheet's conduction edge lies at +0.02 eV from the Fermi level, so with 0.1 eV of smearing electrons enter that band and hold the Fermi level there; the electron barrier uses HSE06's edge with its spin–orbit shift, which lies at +0.16 eV from that one"]}, "run_times": ["starting structure from the learned potential PET-MAD, 2 runs (121 to 137 atoms): 51 to 57 s each on 16 vCPUs (AMD EPYC).", "r²SCAN+rVV10 relaxation in our DFT code, 2 runs (121 to 137 atoms): 470 to 710 s each on 60 vCPUs (AMD EPYC).", "r²SCAN+rVV10 single point in our DFT code, 2 runs (121 to 137 atoms): 178 to 736 s each on 60 vCPUs (AMD EPYC).", "r²SCAN+rVV10 single points on the whole and its two parts in our DFT code, 2 runs (121 to 137 atoms): 567 to 584 s each on 60 vCPUs (AMD EPYC, Intel Xeon).", "single point in r²SCAN+rVV10, in our DFT code (64 atoms): 75 s on 16 vCPUs (Intel Xeon).", "single point in r²SCAN+rVV10, in our DFT code (80 atoms): 97 s on 32 vCPUs (AMD EPYC)."]}